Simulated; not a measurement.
{"what": "Modifying a surface, as before an etch: added O, on bare TiN(100)", "coverage": "16 O atoms in the cell, which is 22.4 per nm², or 2 for each (1×1) cell of the unreconstructed face", "series": "The coverage changes, through 1, 2, 4, 6, 8, 12 and 16 in the cell.", "method": "Plane-wave PAW DFT in our DFT code, with a smooth cutoff centred on 570 eV, a shifted 4×4 mesh, a dipole correction, and Gaussian smearing of 0.2 eV, extrapolated to zero. Slabs and gases were relaxed in r²SCAN+rVV10. RPBE and rev-vdW-DF2 are single points on the r²SCAN+rVV10 structures and lattice, and of those only rev-vdW-DF2 has dispersion. The cell keeps the untreated lattice, so a modified layer can be strained. Energies have no zero-point, thermal or spin–orbit terms, and none is a barrier. Each slab's energy had a search for lower electronic states, spin-polarised ones included. Each gas is the lowest of a few shapes, in each functional's own lowest spin, which needn't be the measured ground state.", "starting_surface": "Ti₃₂N₃₂, over 71.4 Å². The slab was cut from the bulk crystal, with 4 atomic layers. The lowest 2 are held at the bulk's places.", "search": "Basin hopping with short anneals, on the learned potentials PET-MAD-XS and PET-MAD-S (1.6), which have no spin, tried 20,412 structures, with the added atoms on the surface, in its bonds and beneath it. From the lowest, 400 more were tried on another learned potential. The lowest structures on like materials were also tried here, first on a learned potential. The surface's own atoms could move, but none was added or lost. A structure didn't count if a molecule had come off, if two like added atoms had bonded, if one lay among the held atoms, or if it stood over 6 Å above the starting top. DFT calculated 20 of them and relaxed 8, with PET-MAD-S choosing the optimiser's steps. DFT ranked them without spin, apart from the few that had a search for lower states, and then tried 11 of the others again with spin. The lowest in this cell needn't be the real surface's form, nor one that it can reach.", "known_errors": "This surface's values haven't been checked against measurements. On elemental metals, r²SCAN+rVV10 overbound 14 measured adatoms by a mean 12% of their bonds (0.41 eV), and RPBE erred by 5%. Against nine measured enthalpies of reactions among main-group gases, the bare electronic energies were off by a mean 2% (0.16 eV) in r²SCAN+rVV10, 8% in RPBE, 5% in rev-vdW-DF2 and 2% in HSE06. Against four of tungsten's fluorides, which also lack spin–orbit coupling, r²SCAN+rVV10 overbound by a mean 7% (0.9 eV). Removal energies haven't been checked against measurements, and aren't etch rates. They can jump by several eV between coverages, with how well the hole heals. Of about 1,600 whose remaining atoms another calculation also reached, a fifth were over 10% lower with the rest in its lowest known form. RPBE's removal energies can be far below the others'. In one test each on Si, TiN and HfO₂, relaxing the slabs in RPBE at its own volume raised them by 1, 5 and 19% (up to 0.65 eV), which closed under a fifth of that difference. A second search, twice as hard and from another seed, ended over 0.05 eV a cell above or below the first in 3 of 78 plain overlayers, and in 33 of 76 rebuilt layers. Those 33 differed by a median 3% of the mean reaction energy (0.04 eV), and four by over 10%. On the same structures and one k-point, VASP differed from our DFT code by a mean 0.7% in both 173 reaction energies (0.01 eV) and 100 removal energies (0.03 eV). Lower structures can still have been missed. A rebuilt layer's shift of levels depends on the structure that its search ended in, which all the methods share. In 76 such layers a second search moved it by a mean 22% (0.24 eV) in r²SCAN+rVV10, and by up to 2 eV, with a change of sign. It moved 78 plain overlayers' shifts by a mean 4%, and seven of those by 0.05 to 0.5 eV. We relaxed six structures on this face again in r²SCAN+rVV10, on a slab with two more free layers. That raised their mean reaction energies by 1 to 5% (0.05 to 0.13 eV), and moved their changes of the work function by at most 4%.", "doubts": ["Some of these results are doubtful; see the notes after them."], "lowest_structure_in_r²SCAN+rVV10": "Back bonds broken in the cell: 48. Added atoms that lie beneath a neighbour: 8. Atoms other than H, N, O, S and halogens that lie over 1.2 Å from the starting places that they best match: 8 Ti (up to 3.3 Å; 8 lifted by over 1.5 Å, and at most 3.0). With so many moved, another matching of the atoms could give far fewer broken and new bonds. New bonds among the surface's own atoms: 2 Ti–N and 4 N–N. Formed, and still on the surface: 4 N₂.", "reaction_energies_eV (negative is downhill)": [{"reaction": "1/2 O₂(g) → O(surface)", "mean_from_the_starting_surface": {"r²SCAN+rVV10": -3.02, "RPBE": -2.57, "rev-vdW-DF2": -2.87}, "methods_on_its_sign": "they agree", "mean_from_12_to_16_in_the_cell": {"r²SCAN+rVV10": -2.22, "RPBE": -1.64, "rev-vdW-DF2": -2.21}}, {"reaction": "O(g) → O(surface)", "mean_from_the_starting_surface": {"r²SCAN+rVV10": -5.85, "RPBE": -5.47, "rev-vdW-DF2": -5.95}, "methods_on_its_sign": "they agree"}, {"reaction": "H₂O(g) → O(surface) + H₂(g)", "mean_from_the_starting_surface": {"r²SCAN+rVV10": -0.53, "RPBE": -0.21, "rev-vdW-DF2": -0.45}, "methods_on_its_sign": "they agree"}], "taking_off_an_atom": {"about": "The energy to take one atom of the surface into the gas, alone or with ligands from within 5 Å. PET-MAD-S ranked up to 12 unlike atoms that have enough within that reach, mostly with only their own and the nearest others, and DFT relaxed what the easiest of those left behind. That had no further search, so each value is an upper bound on its reaction's energy in this cell. A lone atom was taken from a modified site. Bonds and moves are net changes, since a like atom can drop into the hole. Only these products were tried.", "from_this_surface": [{"leaves_as": "Ti(g)", "its_unpaired_electrons_in_r²SCAN+rVV10": 4, "energy_eV": {"r²SCAN+rVV10": 10.06, "RPBE": 8.25, "rev-vdW-DF2": 10.23}, "methods_on_the_sign": "they agree", "bonds_cut": {"Ti–O": 5}, "net_bonds_gained_by_the_rest": {"Ti–N": -3}, "atoms_tried": 3, "largest_move_of_the_rest_Å": 0.45}, {"leaves_as": "TiO₂(g)", "its_unpaired_electrons_in_r²SCAN+rVV10": 0, "energy_eV": {"r²SCAN+rVV10": 8.51, "RPBE": 5.29, "rev-vdW-DF2": 7.68}, "methods_on_the_sign": "they agree", "bonds_cut": {"Ti–O": 6}, "net_bonds_gained_by_the_rest": {"Ti–N": -2}, "its_ligands": "It had 2 of its 2 ligands already.", "atoms_tried": 3, "largest_move_of_the_rest_Å": 0.98}, {"leaves_as": "NO(g)", "its_unpaired_electrons_in_r²SCAN+rVV10": 1, "energy_eV": {"r²SCAN+rVV10": 5.66, "RPBE": 4.52, "rev-vdW-DF2": 5.64}, "methods_on_the_sign": "they agree", "bonds_cut": {"Ti–O": 3, "Ti–N": 2, "N–N": 1}, "net_bonds_gained_by_the_rest": {"Ti–O": -1}, "its_ligands": "It had none of its 1 ligand, and took 1 from other atoms.", "atoms_tried": 2, "largest_move_of_the_rest_Å": 1.28}], "from_the_starting_surface": [{"leaves_as": "Ti(g)", "its_unpaired_electrons_in_r²SCAN+rVV10": 4, "energy_eV": {"r²SCAN+rVV10": 8.52, "RPBE": 8.07, "rev-vdW-DF2": 9.17}, "methods_on_the_sign": "they agree", "bonds_cut": {"Ti–N": 5}, "atoms_tried": 1, "largest_move_of_the_rest_Å": 0.13}]}, "the_modified_layer": {"about": "All in r²SCAN+rVV10, as means over each group. For the surface's own atoms, two numbers are the values before and after the modification. Bonds are judged by distance. A back bond joins two of the starting surface's atoms, other than H and terminal groups, and counts as broken once it's 25% longer, its N is within 1.2 Å of another, or another atom has gone into it. ICOHP (more negative for a stronger covalent bond, and not a bond energy) and the bond order ICOBI come from our DFT code's own, still provisional projection, and compare only between bonds of the same elements. Bader's charges are left out where their basins are in doubt. Löwdin's depend on the projection, and show only trends.", "added_atoms": [{"atoms": "4 O, bonded to 2 Ti, with at least one of those over 0.6 Å above it", "height_over_those_Å": 0.09, "Bader_charge_e": -1.07, "Löwdin_charge_e": -0.59, "O–Ti": {"length_Å": 1.824, "range_Å": [1.73, 1.91], "ICOHP_eV": -6.36, "ICOBI": 1.02}}, {"atoms": "4 O, bonded to 3 Ti", "height_over_those_Å": 0.15, "Bader_charge_e": -1.22, "Löwdin_charge_e": -0.74, "O–Ti": {"length_Å": 1.947, "range_Å": [1.91, 1.97], "ICOHP_eV": -4.15, "ICOBI": 0.58}}, {"atoms": "4 O, bonded to 3 Ti, with at least one of those over 0.6 Å above it", "height_over_those_Å": 0.11, "Bader_charge_e": -1.23, "Löwdin_charge_e": -0.75, "O–Ti": {"length_Å": 1.949, "range_Å": [1.9, 1.97], "ICOHP_eV": -4.16, "ICOBI": 0.59}}, {"atoms": "4 O, bonded to 2 Ti", "height_over_those_Å": 1.01, "Bader_charge_e": -1.08, "Löwdin_charge_e": -0.61, "O–Ti": {"length_Å": 1.803, "ICOHP_eV": -6.3, "ICOBI": 0.98}}], "lowest_and_highest_added_atom_over_the_starting_top_Å": [-0.06, 3.79], "mean_distance_to_the_nearest_like_added_atom_Å": {"O": 2.62}, "the_surface's_atoms": [{"atoms": "4 Ti, bonded to 1 O of the added atoms", "rise_Å": 0.19, "Bader_charge_e": [1.78, 2.04], "change_of_Löwdin_charge_e": 0.26, "back_bonds_an_atom": {"before": 6.0, "kept": 5.0, "broken": 1.0}, "kept_back_bonds": {"to": "N", "length_Å": [2.11, 2.144], "ICOHP_eV": [-3.11, -3.14], "ICOBI": [0.426, 0.494]}}, {"atoms": "4 lifted Ti, bonded to 4 O of the added atoms", "rise_Å": 2.94, "Bader_charge_e": [1.84, 2.22], "change_of_Löwdin_charge_e": 0.33, "back_bonds_an_atom": {"before": 5.0, "kept": 0.0, "broken": 5.0, "new": {"N": 0.5}}}, {"atoms": "4 lifted Ti, bonded to 5 O of the added atoms", "rise_Å": 1.83, "Bader_charge_e": [1.84, 2.26], "change_of_Löwdin_charge_e": 0.43, "back_bonds_an_atom": {"before": 5.0, "kept": 0.0, "broken": 5.0}}], "broken_back_bonds_in_the_cell": 48}, "levels_eV": {"work_function_before_and_after": {"r²SCAN+rVV10": [2.8, 4.97], "RPBE": [2.63, 4.74], "rev-vdW-DF2": [3.19, 5.17]}, "its_change": {"r²SCAN+rVV10": 2.17, "RPBE": 2.11, "rev-vdW-DF2": 1.98}}, "other_structures": {"others_that_r²SCAN+rVV10_relaxed_to_within_0.01_to_0.2_eV_a_cell": 0, "some_with_other_sites_or_bonds (which needn't be the next lowest)": [{"r²SCAN+rVV10_energy_above_this_one_eV_a_cell": 0.0, "added_atoms": "8 O bonded to 3 Ti, with at least one of those over 0.6 Å above it; 4 O bonded to 2 Ti; 4 O bonded to 2 Ti, with at least one of those over 0.6 Å above it. Broken bonds of the surface's own: 48. New ones: 6."}, {"r²SCAN+rVV10_energy_above_this_one_eV_a_cell": 0.0, "added_atoms": "6 O bonded to 3 Ti, with at least one of those over 0.6 Å above it; 4 O bonded to 2 Ti; 4 O bonded to 2 Ti, with at least one of those over 0.6 Å above it; 2 O bonded to 3 Ti. Broken bonds of the surface's own: 48. New ones: 6."}]}, "structure": {"about": "Relaxed in r²SCAN+rVV10, in Cartesian Å, and without its 32 deepest atoms.", "cell": [[8.449, 0.0, 0.0], [0.0, 8.449, 0.0], [0.0, 0.0, 26.0]], "added": ["O 4.22 6.33 12.18", "O 2.12 4.23 12.18", "O 6.34 0.00 12.18", "O 8.45 2.11 12.18", "O 8.22 4.45 10.57", "O 4.00 0.23 10.57", "O 2.34 1.88 10.57", "O 6.56 6.11 10.57", "O 6.12 2.33 10.55", "O 0.22 8.23 10.55", "O 1.90 6.55 10.53", "O 4.43 4.01 10.53", "O 4.22 2.11 8.32", "O 8.44 6.33 8.32", "O 2.12 0.01 8.32", "O 6.34 4.23 8.32"], "others": ["Ti 3.17 5.28 11.18", "Ti 7.39 1.06 11.17", "Ti 5.28 7.39 11.16", "Ti 1.06 3.17 11.16", "Ti 6.34 4.23 10.06", "Ti 4.22 2.11 10.06", "Ti 2.11 8.45 10.06", "Ti 0.00 6.34 10.06", "N 6.29 8.40 9.37", "N 0.05 2.16 9.37", "N 4.29 6.40 9.36", "N 2.04 4.15 9.36", "N 6.31 8.42 8.23", "N 0.03 2.14 8.23", "N 4.27 6.38 8.23", "N 2.07 4.18 8.22", "Ti 6.34 4.22 6.41", "Ti 4.22 2.11 6.41", "Ti 2.11 0.00 6.41", "Ti 8.45 6.34 6.41", "Ti 6.34 8.45 6.22", "Ti 0.00 2.11 6.22", "Ti 4.23 6.34 6.21", "Ti 2.11 4.22 6.21", "N 4.24 4.21 6.18", "N 2.09 6.35 6.18", "N 6.32 2.13 6.17", "N 0.02 8.43 6.17", "N 4.20 0.02 6.17", "N 6.36 6.31 6.16", "N 2.13 2.09 6.16", "N 8.43 4.25 6.16"]}, "notes_on_the_results": {"doubts": ["In r²SCAN+rVV10 the work function of the slab's held back has moved by -0.25 eV (10%), so the slab is thin for this layer."]}, "run_times": ["r²SCAN+rVV10 relaxation of the starting surface in our DFT code, with other functionals' single points (64 atoms): 906 s on 16 vCPUs (AMD EPYC).", "r²SCAN+rVV10 relaxations of a gas in our DFT code, with other functionals' single points, 7 runs (1 to 3 atoms): 29 to 800 s each on 8 vCPUs (AMD EPYC).", "relaxations with the treatment undone, on the learned potential PET-MAD-S (1.6): 26 s on 32 vCPUs (Intel Xeon 6975P-C).", "r²SCAN+rVV10 relaxations of the surfaces that products leave behind, in our DFT code, with other functionals' single points, 2 runs (63 to 78 atoms): 399 to 1,493 s each on 32 vCPUs (AMD EPYC).", "basin hopping on the learned potentials PET-MAD-XS and PET-MAD-S (1.6), 2 runs (80 atoms): 2,227 to 2,793 s each on 16 vCPUs (AMD EPYC).", "random changes to structures, with no calculation, 2 runs: 8 s each on 4 vCPUs (AMD EPYC).", "relaxations with a learned potential, and not DFT, 4 runs (80 atoms): 2 to 53 s each on one shared H100.", "r²SCAN+rVV10 relaxations of a coverage's candidates in our DFT code, with other functionals' single points, 2 runs (80 atoms): 1,844 to 7,129 s each on 32 vCPUs (AMD EPYC, Intel Xeon)."]}